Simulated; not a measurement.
{"formula": "Ag5SiO4", "space_group": "Pnnm", "property": "band gap under pressure", "method": {"name": "r²SCAN, from cells of slightly less and more volume with the shape and atoms relaxed, at 0 K", "program": "dft", "known_error": "In our tests of r²SCAN on nine mostly stiff crystals without moments, the gap's dE/d ln V was on average 1.0 eV from the measured one and its dE/dP 7 meV per GPa, though a soft crystal's error per GPa can be many times that."}, "notes": ["The remaining notes are on the crystal's structure and ground state.", "r²SCAN puts Cu's and Ag's filled d levels too high, so such a compound's gap is typically 0.8 to 1.5 eV too narrow, and can close."], "caution": "Some of these results are doubtful; see the notes after them.", "values": {"gap_slope_with_pressure_meV_per_GPa": -12.7, "gap_slope_with_log_volume_eV": 1.23, "least_direct_gap_slope_with_log_volume_eV": 0.55, "hydrostatic_bulk_modulus_GPa": 97.2}, "structure": {"cell": {"a": 8.962, "b": 10.036, "c": 6.3}, "sites": [["Ag", "4g", 0.2068, 0.09, 0], ["Ag", "8h", 0.0658, 0.879, 0.2207], ["Ag", "8h", 0.1085, 0.3788, 0.264], ["Si", "4g", 0.2383, 0.6193, 0], ["O", "4g", 0.2638, 0.4562, 0], ["O", "4g", 0.3995, 0.6983, 0], ["O", "8h", 0.1465, 0.6581, 0.2168]], "relaxed_in": "r²SCAN", "starting_structure": "a calculated one from the Materials Project"}, "ground_state": {"method": "r²SCAN", "program": "dft", "energy_above_hull_meV_per_atom": 8, "band_gap_eV": 0.84, "magnetic_order": "none"}, "notes_on_the_results": {"notes": ["With 2% less and more volume (steps of 0.02 in ln V), and the shape and atoms relaxed, the pressure changes by +2.05 and −1.84 GPa, which is a bulk modulus of 97.2 GPa. Each 1% of volume changes a by 0.24%, b by 0.57% and c by 0.19%.", "The r²SCAN gap changes by −23 meV when squeezed and by +26 meV when stretched, so dE/d ln V is 1.23 eV and dE/dP is −12.7 meV per GPa.", "The least direct gap changes by −9 meV when squeezed and by +13 meV when stretched, so its dE/d ln V is 0.55 eV and its dE/dP is −5.6 meV per GPa.", "Its elastic constants didn't settle whether the structure is mechanically stable, and these results are for it with its symmetry kept.", "A slope of under 1 eV in the volume is within the method's error, so even its sign is unsure."]}, "run_times": {"this_property": ["r²SCAN relaxation in a fixed cell, 8 runs (40 atoms, 72 k-points): from 41 s (2 steps) to 62 s (5 steps) on 16 vCPUs (AMD EPYC), summing to 6.7 min.", "r²SCAN single point with band energies, 3 runs (40 atoms, 54 k-points, bands at 53 k-points): 40 to 48 s each on 16 vCPUs (AMD EPYC), summing to 2.2 min.", "Together these used 2.4 vCPU-hours."]}}